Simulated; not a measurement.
{"formula": "Zr3Zn4Sn2", "space_group": "C2/m", "property": "plasma frequency and Fermi velocity", "method": {"name": "r²SCAN", "program": "The DFT code and BoltzTraP2 26.3.1", "known_error": "In our tests on 28 metals, its plasma frequencies missed the measured ones by 13% in the median and were mostly too high, most of all in the magnets Fe and FeSn, at 1.7 and 2.6 times the measured."}, "notes": ["BoltzTraP2 interpolated the bands from 6958 irreducible k-points. The sums over the Fermi surface are at 300 K, without spin–orbit coupling. The plasma frequency is Drude's, unscreened. All electrons are taken to have one mean free path λ, which isn't calculated. Correlations that make electrons heavier are left out."], "structure": {"cell": {"a": 10.232, "b": 4.42, "c": 8.283, "beta": 115.62}, "sites": [["Zr", "2a", 0, 0, 0], ["Zr", "4i", 0.3312, 0, 0.333], ["Zn", "4i", 0.0198, 0, 0.3667], ["Zn", "4i", 0.2533, 0, 0.9363], ["Sn", "4i", 0.3859, 0, 0.7218]], "relaxed_in": "r²SCAN", "starting_structure": "a calculated one from the Alexandria database"}, "values": {"plasma_frequency_eV": 2.4, "rms_fermi_velocity_1e5_m_per_s": 4.75, "resistivity_times_mean_free_path_1e-16_ohm_m2": 42.4, "lowest_plasma_frequency_eV": 1.79, "highest_plasma_frequency_eV": 3.0, "resistivity_times_mean_free_path_along_best_axis_1e-16_ohm_m2": 29.3, "resistivity_times_mean_free_path_along_worst_axis_1e-16_ohm_m2": 70.6}, "ground_state": {"method": "r²SCAN", "program": "dft", "energy_above_hull_meV_per_atom": 25, "magnetic_order": "none"}, "notes_on_the_results": {"notes": ["The plasma frequency is 3.00 eV at 19° from the normal to the bc plane, 2.26 along b and 1.79 at 19° from c, with a root mean square of 2.40. On their own k-mesh, these sums have 0.18 states per eV and atom at the Fermi level.", "The resistivity times λ is 29.3 × 10⁻¹⁶ Ω m² at 18° from the normal to the bc plane, 44.6 along b and 70.6 at 18° from c, with a harmonic mean of 42.4."]}, "run_times": {"this_property": ["r²SCAN single point with band energies, 11 runs (9 atoms, 288 k-points): from 12 s (bands at 124 k-points) to 91 s (bands at 2,320 k-points) on 16 vCPUs (AMD EPYC), summing to 5.3 min.", "BoltzTraP2, band interpolation and Boltzmann transport, 4 runs (9 atoms, 4 bands): from 2 s (124 irreducible k-points) to 34 s (2,573 irreducible k-points) on 4 vCPUs (Intel Xeon), summing to 43 s.", "BoltzTraP2, band interpolation and Boltzmann transport (9 atoms, 4 bands, 6,958 irreducible k-points): 2.0 min on 32 vCPUs (AMD EPYC).", "Together these used 2.5 vCPU-hours."]}}